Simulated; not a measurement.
{"formula": "ZnGa2O4", "space_group": "Fd-3m", "property": "core-level binding energy in X-ray photoemission", "of": {"line": "Zn 2p3/2"}, "method": {"name": "HSE06 without the valence electrons' spin–orbit coupling, with a core electron taken out of one atom in a supercell of 56 atoms, and the valence electrons relaxed (ΔSCF)", "program": "dft", "known_error": "In our tests without moments, this calculation in HSE06 put 15 measured lines of elements past Ti too low by 0.4 to 2.8 eV, so only differences between one element's crystals should be set against measurements."}, "notes": ["The hole leaves the supercell charged. The DFT code adds 0.64 eV for its periodic images, with the electrons' permittivity of 3.8 that it gives in r²SCAN.", "Counted from the valence band's top, an energy tells as much of that top as of the atom's charge, and a spectrum that is counted from the Fermi level would lie higher.", "The energies are the calculation's own, with no measured line to set their scale. In the supercell, the DFT code's search for a lower state of the electrons was off. Satellites, vibrations and surfaces are left out.", "The remaining notes are on the crystal's structure and ground state.", "The gap in r²SCAN is typically 20 to 30% too narrow, by our tests."], "caution": "The crystal's structure or ground state is in some doubt; see the notes after the results.", "values": {"binding_energy_from_the_valence_band_top_eV": 1015.94, "counted_from": "the valence band's top"}, "structure": {"origin_choice": 2, "cell": {"a": 8.328}, "sites": [["Zn", "8a", 0.125, 0.125, 0.125], ["Ga", "16d", 0.5, 0.5, 0.5], ["O", "32e", 0.2616, 0.2616, 0.2616]], "relaxed_in": "r²SCAN", "starting_structure": "a calculated one from the Materials Project"}, "ground_state": {"method": "r²SCAN", "program": "dft", "energy_above_hull_meV_per_atom": 0, "magnetic_order": "none"}, "notes_on_the_results": {"notes": ["The same calculation in plain r²SCAN gives 1022.01 eV. Part of that difference is the core's own, and alike in all of the element's crystals.", "The remaining notes are on the crystal's structure and ground state.", "Learned potentials relaxed some other structures of this formula and put them higher, and DFT didn't calculate them, so one may still be lower."]}, "run_times": {"this_property": ["HSE06 single point (14 atoms, 32 k-points): 8 s on 16 vCPUs (AMD EPYC).", "r²SCAN DFPT permittivity and Born charges with their ground state (14 atoms, 4×4×4 k-mesh, 4×4×4 k-mesh for the density and further k-points of its own for the field's response): 11 s on 4 vCPUs (AMD EPYC).", "pydefect, image-charge correction: 2 s on 4 vCPUs (AMD EPYC).", "HSE06 ΔSCF core-level binding energy from a ground state and a spin-polarised core-hole run (56 atoms, 2×2×2 k-mesh): 6.5 min on 16 vCPUs (AMD EPYC).", "r²SCAN single point (14 atoms, 32 k-points): 3 s on 4 vCPUs (AMD EPYC).", "r²SCAN ΔSCF core-level binding energy from a ground state and a spin-polarised core-hole run (56 atoms, 2×2×2 k-mesh): 22 s on 16 vCPUs (AMD EPYC).", "Together these used 1.9 vCPU-hours."]}}